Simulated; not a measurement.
{"step": "MoI* + H* → Mo* + HI*", "face": "tetragonal MoSi₂(110)", "about": "Part of a network of reactions for the thermal atomic layer deposition of MoSi2 on itself. The slab was cut from the crystal at rev-vdW-DF2's lattice (a = 3.215, c = 7.867 Å), and is 6.8 Å thick, with its lowest 50% of atoms held and Mo and Si outermost. In rev-vdW-DF2 its surface energy is 8% above that of the lowest face that was tried, (112), at chemical potentials midway between those of the film's equilibria with its two neighbouring solids. In rev-vdW-DF2's tests of this slab with Cl, CO and an adatom, a finer k-mesh than the energies' moved an energy of adsorption by up to 0.005 eV (0.2%), a wider cell (where the site was the same) by 0.007 eV (0.3%), and more held layers by 0.04 eV (2.1%), where the percentages are of those energies' mean size. The film is taken to be this form of the crystal, though it may grow in another, or be amorphous.", "method": "Plane-wave PAW DFT in our DFT code. rev-vdW-DF2 made the structures and vibrations, from starts that learned potentials proposed, and r²SCAN+rVV10, optB88-vdW and RPBE are single points on those structures. optB88-vdW is close kin to rev-vdW-DF2, so their agreement shows little, and RPBE has no dispersion, so it binds large fragments too weakly. A star marks what is adsorbed. Each fragment is alone in its cell on a clean face, where a film that grows is crowded and rough. Energies are electronic, with no zero-point energy unless they say so. The slab is Mo28Si56, with its lowest 42 atoms held, in a cell of 1.25 nm² by 22.5 Å, with a dipole correction. Its k-mesh is 2×2 shifted for structures and 3×3 for energies, which are extrapolated from a Gaussian smearing of 0.2 eV. Each energy had a search for lower electronic states. rev-vdW-DF2's also tested for a magnet, and the other methods have spin only where it found one. Wavenumbers are with the slab held still, so by the reduced mass the stretch of a bond to one of its atoms is too low, by up to about half where that atom is much the lighter. Reactants and products are each at their lowest found, and apart, from runs that aren't among those timed here. Atoms count as bonded within 1.22 times the sum of their covalent radii plus 0.1 Å, and hollows of different stacking aren't told apart.", "search": "The learned potential PET-MAD began 36 scans and 80 guesses with the bonds half made, and refined the lowest. DFT tried 1 of the lowest paths, and a lower one may exist. Moves between sites and conformers are taken to be faster than the step. One calculator jumped between all these structures, which is the likely cause of any warning on its trajectory's energy.", "known_errors": ["Against 15 barriers of small molecules on Ru, Rh, Ir and NiAl, derived from measurements (three are those of functionals that match molecular beams, one of them RPBE), the mean absolute error was 0.41 eV (46% of the mean size) in rev-vdW-DF2, 0.50 (55%) in r²SCAN+rVV10, 0.35 (39%) in optB88-vdW and 0.16 (18%) in RPBE. On average rev-vdW-DF2 put the 7 from the gas 0.56 eV (77%) too low, the 5 splittings on the surface 0.29 eV (31%) too low and the 3 recombinations 0.28 eV (22%) too high. In rev-vdW-DF2, 29 differences between them of over 0.2 eV (0.87 on average) were 58% off, and 86% had the right sign. So rev-vdW-DF2 missed our pass mark (0.2 eV and 25%, with differences under 50% off and 85% right in sign). RPBE met it. Trends between faces are barely tested. No measured case had a halogen, a precursor or a large ligand, or was on Mo or a silicide.", "In all 26 whole reactions that were checked against tabulated enthalpies (of metal halides, carbonyls and RuO₄), all four methods put the way from the gaseous precursor to the film too far uphill, by a mean 1.6 to 1.9 eV a molecule (47% to 57% of the mean size). Their spread doesn't show this error, and how it's shared among the steps is unknown.", "A random 162 steps were searched again on PET-MAD alone, about three times as hard and from another seed. In rev-vdW-DF2 its top was over 0.1 eV lower (about 14% of a typical barrier) in 24, and that much higher in 11. Only 10 of the lower ones were converged saddles that lead to the products, and those were at most 0.5 eV lower.", "As a test of the program alone, VASP made r²SCAN+rVV10 single points on the same structures for 1099 steps of smaller fragments without spin. Its barriers differed from our DFT code's by a mean 0.004 eV (0.6% of their mean size), and by at most 0.03."], "outcome": "On the lowest proposed path DFT found no saddle, and its products relaxed straight back to the reactants. The path may rise further, so the barrier is a lower bound for it. The top is no stationary point: DFT relaxed it with its reacting coordinates held where PET-MAD's path was highest, and with springs on any other bond within the adsorbate that was about to part.", "top_above_the_reactants_eV": {"rev-vdW-DF2": 1.78, "r²SCAN+rVV10": 1.88, "optB88-vdW": 1.81, "RPBE": 1.73, "range": "0.15 eV, 8% of their mean size (0.10 eV without RPBE)"}, "reaction_energy_eV": {"rev-vdW-DF2": 1.76, "r²SCAN+rVV10": 1.94, "optB88-vdW": 1.78, "RPBE": 1.71, "range": "0.23 eV, 13% of their mean size (0.18 eV without RPBE)", "signs": "agree"}, "rates": {"about": "By transition-state theory, at kT/h over the highest in free energy of the top and the two sides, with no tunnelling, diffusion or count of equivalent paths. Where two fragments meet, a constant is per site, and is to be multiplied by both coverages. The adsorbate's atoms vibrate harmonically on a rigid slab, with imaginary modes and those under 50 cm⁻¹ raised to that, which understates the entropy of what is loosely bound.", "°C": [200, 300, 400], "forward": {"rev-vdW-DF2_zero_point_change_to_the_top_eV": -0.01, "rev-vdW-DF2_prefactor_over_the_top_at_300_°C_per_s": "6.6e+12", "log10_rate_constant_per_s": {"rev-vdW-DF2": [-6.1, -2.8, -0.5], "r²SCAN+rVV10": [-7.6, -3.9, -1.3], "optB88-vdW": [-6.4, -3.0, -0.7], "RPBE": [-5.5, -2.3, 0.0], "range": [2.1, 1.6, 1.3], "range_without_RPBE": [1.5, 1.1, 0.8]}}, "backward": {"rev-vdW-DF2_zero_point_change_to_the_top_eV": -0.02, "rev-vdW-DF2_prefactor_over_the_top_at_300_°C_per_s": "3.7e+12", "log10_rate_constant_per_s": {"rev-vdW-DF2": [12.6, 12.6, 12.6], "r²SCAN+rVV10": [13.0, 13.1, 13.1], "optB88-vdW": [12.6, 12.6, 12.6], "RPBE": [12.6, 12.6, 12.6], "range": [0.4, 0.5, 0.5], "range_without_RPBE": [0.4, 0.5, 0.5]}}}, "in_rev-vdW-DF2": {"apart": {"MoI*": "Mo to 2 Mo and 2 Si; I to 1 Mo", "H*": "H to 1 Mo", "Mo*": "Mo to 2 Mo and 2 Si", "HI*": "I to 1 Mo"}, "along_the_path": {"before": {"eV_against_the_top_on_the_structures_mesh": -1.47, "parting_Mo1–I2_Å": 2.82, "forming_I2–H3_Å": 3.02, "bonded": "Mo to 2 Mo and 3 Si; I to 1 Mo; H to 1 Mo and 1 Si"}, "top": {"eV_against_the_top_on_the_structures_mesh": 0.0, "parting_Mo1–I2_Å": 4.74, "forming_I2–H3_Å": 1.72, "bonded": "Mo to 2 Mo and 2 Si; I to 1 Mo; H to 1 Mo"}}, "at_the_top": {"bonds_to_the_slab_Å": {"Mo1–Si(s)": [2.32, 2.34], "Mo1–Mo(s)": [2.41, 3.29], "I2–Mo(s)": [3.01], "H3–Mo(s)": [1.96]}, "own_bonds_Å": {"I2–H3": 1.72}, "bader_charge_e": -0.4, "bader_charges_e": {"Mo1": -0.11, "I2": -0.15, "H3": -0.14}, "work_function_eV": {"clean": 4.45, "with_it": 4.28}, "d_band_centre_of_the_bonded_atoms_when_clean_eV": -0.11, "largest_move_of_a_slab_atom_Å": 0.27, "wavenumbers_cm-1": "381i 7 52 76 115 161 239 821 1357", "structure_Å": "Mo1 0.00 0.00 1.68; I2 1.05 -4.45 2.92; H3 0.10 -4.90 1.56; Si(s) -1.10 1.27 0.08; Si(s) -0.11 -1.69 0.06; Mo(s) -2.63 -0.94 -0.07; Mo(s) 1.57 0.54 -0.07; Mo(s) 0.80 -4.01 -0.05"}}, "notes": ["In r²SCAN+rVV10 the top lies below the reactants or the products, so the barrier is only the rise to the higher of those."], "run_times": ["a search for a fragment's poses with the learned potential PET-MAD (86 atoms): 143 s on 16 vCPUs (AMD EPYC).", "a search for a step's saddles with the learned potential PET-MAD (87 atoms): 2,378 s on 16 vCPUs (AMD EPYC).", "rev-vdW-DF2 search for a saddle and its ends in our DFT code, with the learned potential PET-MAD choosing the steps (87 atoms): 741 s on 16 vCPUs (Intel Xeon).", "rev-vdW-DF2 relaxation of a slab in our DFT code (84 atoms): 23 s on 16 vCPUs (AMD EPYC).", "rev-vdW-DF2 single point on a slab in our DFT code, with a search for lower electronic states, 3 runs (84 to 87 atoms): 35 to 621 s each on 16 vCPUs (AMD EPYC, Intel Xeon).", "r²SCAN+rVV10 single point on a slab in our DFT code, with a search for lower electronic states, 2 runs (84 to 87 atoms): 251 to 511 s each on 16 vCPUs (Intel Xeon).", "optB88-vdW single point on a slab in our DFT code, with a search for lower electronic states, 2 runs (84 to 87 atoms): 46 to 63 s each on 16 vCPUs (AMD EPYC, Intel Xeon).", "RPBE single point on a slab in our DFT code, with a search for lower electronic states, 2 runs (84 to 87 atoms): 83 to 101 s each on 16 vCPUs (Intel Xeon).", "rev-vdW-DF2 force constants of an adsorbate by finite differences in our DFT code (87 atoms): 552 s on 16 vCPUs (Intel Xeon)."]}